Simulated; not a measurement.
{"formula": "MgFe3B2", "space_group": "P6_422", "property": "orbital make-up of the electronic states", "method": {"name": "r²SCAN, with Löwdin's projections of the states", "program": "our DFT code", "known_error": "In our tests on 61 crystals, our DFT code and VASP agreed within 0.05 eV on a centre and 1 point on a share nine times in ten, but another choice of orbitals often changes a share by 10 to 60% of itself, and typically moves a centre by 0.1 eV, or by 0.3 for an early metal's d and 0.7 for a metal's p."}, "notes": ["Our DFT code projects the states on free atoms' orbitals, made orthogonal by Löwdin's method, and our own script averages over energy, so counts and shares are approximate.", "A shell's centre is the mean energy of the middle 80% of its filled states, over all its element's atoms, and its marks are the means around their 10% and 90% points. Its count includes its share of the bonds, so a formally empty shell has one too.", "Energies are from the Fermi level, and states are counted down to −12 eV, or −17 for B 2p. A shell may have gaps between its marks, so its centre is a mean and needn't be a level. Weight in a distant band can pull a mark far out, and the centre too.", "Densities of states are of both spins, and are converged to about 5%, except beside narrow peaks and in dips. Those at the Fermi level are averaged over about 0.1 eV, so beside a steep edge they take in its tail.", "The rest of the states lies in shells that aren't named, such as most elements' outer s, or in no orbital, as between the atoms. Most metals' empty p shells aren't projected on, so their neighbours' counts and shares take in part of that weight.", "The remaining notes are on the crystal's structure and ground state.", "r²SCAN puts the magnetic metals Cr, Fe and Co too low in energy beside many of their compounds, so one that has been made can seem unstable, most of all where that element is among its competing phases.", "r²SCAN can give a metal moments that are too large, or that the real one lacks, and can choose the wrong order."], "structure": {"cell": {"a": 4.934, "c": 8.881}, "sites": [["Mg", "3a", 0, 0, 0], ["Fe", "3d", 0.5, 0, 0.5], ["Fe", "6f", 0.5, 0, 0.2104], ["B", "6i", 0.395, 0.79, 0]], "relaxed_in": "r²SCAN", "starting_structure": "a guess, made by putting other elements into another crystal's structure, and relaxing or resizing it with learned potentials"}, "values": {"filled_shells": {"Fe 3d": {"electrons_per_atom": 6.8, "centre_eV": -2.77, "lower_mark_eV": -5.1, "upper_mark_eV": -0.9}, "B 2p": {"electrons_per_atom": 2.9, "centre_eV": -4.41, "lower_mark_eV": -7.8, "upper_mark_eV": -1.4}}, "states_at_the_fermi_level_per_eV_per_atom": 0.39, "mean_states_per_eV_per_atom_in_ranges_from_the_fermi_level": {"−1.5 to 0 eV": 0.55, "−0.3 to 0 eV": 0.48, "0 to 0.3 eV": 0.34, "0 to 1.5 eV": 0.59}, "shares_at_the_fermi_level_percent": {"Fe 3d": 79, "B 2p": 11, "the rest": 10}, "states_at_the_fermi_level_per_eV_per_atom_of_its_element": {"Fe 3d": 0.61, "B 2p": 0.13}}, "ground_state": {"method": "r²SCAN", "program": "our DFT code", "energy_above_hull_meV_per_atom": 63, "magnetic_order": "ferromagnetic"}, "notes_on_the_results": {"notes": ["Within 1.5 eV of the Fermi level the density of states, per eV and atom and averaged over about 0.1 eV, is highest (0.87) at +1.40 eV. Within 1.5 eV of the Fermi level it is lowest (0.34) at +0.15 eV."]}, "run_times": {"this_property": ["Our DFT code, r²SCAN single point with density of states (18 atoms, 256 k-points, 1,800-point k-mesh for the density of states, spin-polarised): 88 s on 16 vCPUs (Intel Xeon)."]}}